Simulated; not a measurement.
{"formula": "Ba3MnTa2O9", "space_group": "P-3m1", "property": "magnetic ground state among collinear orders", "method": {"name": "r²SCAN+U (U = 1.7 eV on Mn)", "program": "dft", "known_error": "On oxides and halides with a U in our tests, it told rightly whether a magnet has a net moment or is an antiferromagnet in 158 of 184, missed measured ordered moments by 0.3 μB on average, and gave an order to 10 of 11 that really have none. Its competing phases and elements may have used one too. Put on one zero, their energies agreed within 0.13 meV per atom in nine of ten, but about one magnetic run in fifty ended in another state."}, "notes": ["The moments are spins alone, and a site's is that within a sphere whose radius is about 0.4 of its atom's shortest bond.", "The values with spin–orbit coupling rest on a further run, with no atom moved and the spins started along c. All the others leave it out.", "In our tests on oxides of divalent Mn or Ni, the gap in r²SCAN with a U was mostly too narrow, by up to 1.8 eV.", "The nearest spins form triangles, whose three spins can't all be opposed. So a non-collinear order, which this search leaves out, may be lower."], "caution": "Some of these results are doubtful; see the notes after them.", "values": {"magnetic_order": "antiferromagnetic", "kind_of_order_is_decided_in_this_method": true, "net_moment_μB_per_formula_unit": 0.0, "site_moments_μB": {"Mn": [4.25, -4.25]}, "with_spin_orbit": {"sizes_of_spin_moments_μB": {"Mn": 4.24}}, "without_it_on_the_same_k_points": {"sizes_of_spin_moments_μB": {"Mn": 4.25}}, "list_of_orders": [{"order": "the ground state's order (spins opposed in 2/3 of the Mn–Mn pairs at 5.83 Å and none at 7.17 Å)", "energy_meV_per_magnetic_atom": -3.5}, {"order": "spins opposed in 2/3 of the Mn–Mn pairs at 5.83 Å and all at 7.17 Å", "energy_meV_per_magnetic_atom": -3.1}, {"order": "spins opposed in none of the Mn–Mn pairs at 5.83 Å and all at 7.17 Å", "energy_meV_per_magnetic_atom": -0.6}, {"order": "parallel spins", "energy_meV_per_magnetic_atom": 0}]}, "structure": {"cell": {"a": 5.827, "c": 7.175}, "sites": [["Ba", "1a", 0, 0, 0], ["Ba", "2d", "1/3", "2/3", 0.3375], ["Mn", "1b", 0, 0, 0.5], ["Ta", "2d", "1/3", "2/3", 0.8272], ["O", "3e", 0.5, 0, 0], ["O", "6i", 0.1741, 0.8259, 0.68]], "relaxed_in": "r²SCAN+U (U = 1.7 eV on Mn)", "starting_structure": "a calculated one from the Materials Project"}, "ground_state": {"method": "r²SCAN+U", "program": "dft", "energy_above_hull_meV_per_atom": 0}, "notes_on_the_results": {"notes": ["By their coarse meshes of k-points, the list's energies can be several meV off.", "Spins are opposed in 2/3 of the Mn–Mn pairs at 5.83 Å and in none at 7.17 Å. The spins form alternating (100) layers, 5.0 Å apart.", "This is the lowest state found from four collinear starts. The list's distances and energies, per Mn, are from rougher runs with fewer k-points, on the structure relaxed from parallel spins. With the full k-points, and relaxed only where that promised a gain, this state lies 3.2 meV per Mn below parallel spins. Relaxing this order promised next to no gain, so its structure is the one to which the parallel start relaxed."]}}